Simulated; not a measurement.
{"formula": "MgSnSiO5", "space_group": "C2/c", "property": "effective masses", "method": {"name": "r²SCAN without spin–orbit coupling or phonons, as the bare bands' conductivity masses, averaged over each edge's carriers at 300 K", "program": "The DFT code and BoltzTraP2 26.3.1", "known_error": "In our tests against HSE06 with spin–orbit coupling, r²SCAN's mean masses were 8% off for the electrons of 12 semiconductors and 13% off for the holes of nine, which were mostly too light."}, "notes": ["A carrier's mass is the harmonic mean over directions.", "The distance to the next band is the least at one k-point, among the states within 0.1 eV of the edge.", "The remaining notes are on the crystal's structure and ground state.", "The gap in r²SCAN is typically 20 to 30% too narrow, by our tests."], "values": {"electron_mass_mₑ": 0.39, "electron_masses_by_direction_mₑ": {"at 10° from the normal to the ab plane": 0.37, "at 10° from a": 0.39, "along b": 0.41}, "electron_density_of_states_mass_mₑ": 0.38, "effective_density_of_conduction_states_at_300_K_per_cm3": 5.9e+18, "conduction_bottom_at": "Γ", "distance_to_the_next_conduction_band_eV": 3.08, "hole_mass_mₑ": 2.6, "hole_masses_by_direction_mₑ": {"at 13° from [101]": 1.5, "along b": 3.6, "at 7° from [10−1]": 4.8}, "hole_density_of_states_mass_mₑ": 2.8, "effective_density_of_valence_states_at_300_K_per_cm3": 1.2e+20, "valence_top_at": "Γ", "distance_to_the_next_valence_band_eV": 0.23}, "structure": {"cell": {"a": 6.547, "b": 8.45, "c": 7.184, "beta": 113.54}, "sites": [["Mg", "4e", 0, 0.3377, 0.25], ["Sn", "4a", 0, 0, 0], ["Si", "4e", 0, 0.6755, 0.25], ["O", "4e", 0, 0.1038, 0.25], ["O", "8f", 0.1272, 0.2118, 0.6455], ["O", "8f", 0.1662, 0.4491, 0.9145]], "relaxed_in": "r²SCAN", "starting_structure": "a calculated one from the Alexandria database"}, "ground_state": {"method": "r²SCAN", "program": "dft", "energy_above_hull_meV_per_atom": 89, "magnetic_order": "none"}, "run_times": {"this_property": ["r²SCAN single point with band energies, 5 runs (16 atoms, 48 k-points): from 9 s (bands at 93 k-points) to 15 s (bands at 320 k-points) on 16 vCPUs (AMD EPYC), summing to 61 s.", "BoltzTraP2, band interpolation and Boltzmann transport (16 atoms, 3 bands, 491 irreducible k-points): 6 s on 4 vCPUs (AMD EPYC).", "Together these used 17 vCPU-minutes."]}}